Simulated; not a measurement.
{"formula": "Y6Te3Se2S", "space_group": "C2/m", "property": "electric field gradients and quadrupole couplings", "method": {"name": "r²SCAN+rVV10", "program": "dft", "known_error": "In our tests on 74 crystals, 83 quadrupole couplings of various elements lay typically 10% from the measured ones, and within 25% four times in five, though small ones can be far off."}, "notes": ["The gradients are for atoms at rest. Vzz is the tensor's principal value of largest size. A coupling is the size of eQVzz/h, for the isotope's tabulated quadrupole moment Q (Stone, IAEA, INDC(NDS)-0833, 2021). A site's number counts its element's sites in the structure's order.", "Spin–orbit coupling is left out, which can move the gradients at and beside Te. In our tests it moved some heavy elements' by next to nothing, and Bi's in Bi₂Se₃ by over half."], "caution": "Some of these results are doubtful; see the notes after them.", "values": {"sites": {"Y1": {"Vzz_1e21_V_per_m2": -1.05, "asymmetry": 0.87}, "Y2": {"Vzz_1e21_V_per_m2": -1.1, "asymmetry": 0.61}, "Te1": {"Vzz_1e21_V_per_m2": 5.74, "asymmetry": 0.95}, "Te2": {"Vzz_1e21_V_per_m2": 5.26, "asymmetry": 0.74}, "Se": {"Vzz_1e21_V_per_m2": -2.01, "asymmetry": 0.22}, "S": {"Vzz_1e21_V_per_m2": -0.42, "asymmetry": 0.6, "Vzz_axis": "at 49° to its shortest bond (to Y)", "isotope": "33S", "quadrupole_coupling_size_MHz": 0.713, "highest_NQR_line_MHz": 0.377}}}, "structure": {"cell": {"a": 7.178, "b": 12.472, "c": 7.317, "beta": 109.07}, "sites": [["Y", "4i", 0.2582, 0, 0.7151], ["Y", "8j", 0.2259, 0.3431, 0.7096], ["Te", "2a", 0, 0, 0], ["Te", "4g", 0, 0.3279, 0], ["Se", "4h", 0, 0.1657, 0.5], ["S", "2d", 0, 0.5, 0.5]], "relaxed_in": "r²SCAN+rVV10", "starting_structure": "a calculated one from the Alexandria database"}, "ground_state": {"method": "r²SCAN+rVV10", "program": "dft", "energy_above_hull_meV_per_atom": 35, "magnetic_order": "none"}, "notes_on_the_results": {"notes": ["By Löwdin's projections, S's p orbital along the axis of Vzz holds 1.53 electrons, and the two across it 1.52 each on average. These counts move charge from anions to cations, so they compare only between sites with like neighbours, and to about 0.03 electron. In our tests an imbalance of under 0.2 electron followed the gradient poorly.", "At Y1, Y2, Te1, Te2 and Se, a coarser mesh of k-points may change the gradient by up to a quarter, or by 0.04 × 10²¹ V/m² where it is small.", "Where the asymmetry is near 1, Vzz's sign and axis say little."]}, "run_times": {"this_property": ["r²SCAN+rVV10 single point with electric field gradients, 2 runs (12 atoms): 19 s (288 k-points) and 28 s (600 k-points) on 16 vCPUs (AMD EPYC).", "r²SCAN+rVV10 single point (12 atoms, 288 k-points): 27 s on 16 vCPUs (AMD EPYC).", "Together these used 20 vCPU-minutes."]}}